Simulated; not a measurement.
{"reaction": "PCl2(OEt) → PCl2 + OEt", "what": "Loss of OEt from dichloro(ethoxy)phosphine as a radical, in the gas", "ligands": {"OEt": "ethoxo"}, "about": "Each species is calculated as one uncharged molecule in vacuum, in its lowest form found, whatever its form in a real solid, liquid or vapour. Molecules are chosen to fill series, and some have never been made.", "series": ["Loss of OEt from MCl2(OEt) as a radical, in the gas", "Loss of X from PCl2X as a radical, in the gas", "Loss of OEt from P(OEt)Z2 as a radical, in the gas"], "method": {"program": "The DFT code, in Gaussian basis sets, with all electrons and scalar relativity (X2C).", "structures": "Shapes, conformers and spins were searched with the learned potential OrbMol-v2. The lowest few of each spin were then relaxed in PBE0-D3(BJ), which also gave the harmonic vibrations. That used x2c-TZVPPall on C and H, and the energies' basis on other atoms.", "energies": "Single points on those structures, each with a search for lower electronic states, in x2c-TZVPPall (quadruple zeta from K on) with added diffuse functions, and with no counterpoise correction. Open shells are unrestricted, and so is a singlet where that lowers it. Each species has the spin that is lowest in ωB97M-V, which is the main method. ωB97M(2) is a double hybrid.", "CCSD(T)": "On restricted Hartree–Fock orbitals, in x2c-TZVPPall, plus MP2's change on going to x2c-QZVPPall with added diffuse functions. Hf to Hg instead have cc-pwCVTZ-PP and cc-pwCVQZ-PP, with core potentials. The valence is correlated, with any shells just under it, and the rest is frozen. It isn't extrapolated to a complete basis.", "thermal_terms": "An ideal gas at 1 bar, of rigid rotors with PBE0-D3(BJ)'s unscaled harmonic vibrations. The entropy of modes under about 100 cm⁻¹ is damped by Grimme's formula. Only one conformer counts, so entropies and free energies of floppy molecules are rough. All the methods share these terms, and the spin–orbit shift.", "charges_and_bond_orders": "Intrinsic charges and spin populations come from the DFT code's own form of intrinsic atomic orbitals, and bond orders are Wiberg–Mayer indices in similar orbitals.", "spin_orbit_coupling": "Only degenerate radicals' first-order lowering is counted, from their PBE0 orbitals, or for a free atom from the DFT code's built-in PBE atom."}, "check_against_measurements": "This reaction counts as unchecked, as the check had too few cases like it. On 36 measured main-group bond enthalpies (nearly all to H, halogens or alkyls, and none of them to Ga or In), ωB97M-V is off by a mean of 10 kJ/mol (3.1%), and passes the marks that were set beforehand.", "check_of_the_search": "Of 139 random reactions that were searched again, with 2.5 times the effort and other random starts, 0 of 263 species and 2 of 32 saddles came out over 4 kJ/mol lower. The largest fall in a barrier was 41 kJ/mol (13%). The reaction enthalpies moved by a mean of 0.1 kJ/mol (0.04%). That leaves out 1 whose repeat hadn't ended.", "products_less_reactants": {"enthalpy_at_298_K_kJ_per_mol": {"ωB97M-V": 365.8, "PBE0-D3(BJ)": 342.8, "r²SCAN-D4": 337.1, "ωB97M(2)": 372.3, "CCSD(T)": 369.5}, "agreement": "The 5 values agree on its sign. They span 35 kJ/mol, or 10% of ωB97M-V's.", "its_parts_kJ_per_mol": {"ωB97M-V electronic energy": 382.5, "spin–orbit shift": 0.0, "PBE0-D3(BJ) zero-point energy": -19.7, "heating to 298 K": 3.1}, "PBE0-D3(BJ)_entropy_at_298_K_J_per_mol_K": 191, "ωB97M-V_Gibbs_energy_at_1_bar_kJ_per_mol": {"298 K": 309, "500 K": 269, "700 K": 230}, "D3(BJ)_dispersion's_part_of_PBE0's_value_kJ_per_mol": 11.0}, "the_broken_bond_in_PBE0-D3(BJ)": {"ligand": "OEt", "distances_Å": {"P–O": 1.588}, "bond_order": 0.93, "relaxed_force_constant_N_per_m": 493, "ligand's_intrinsic_charge_e": -0.33, "ligand's_Bader_charge_e": -0.73, "electronic_energy_to_part_the_unrelaxed_fragments_kJ_per_mol": 377, "their_relaxation_afterwards_kJ_per_mol": {"the rest": -5, "the ligand": -13}}, "ceilings_on_the_rate": {"method": "A rough ceiling, as no path was searched: the equilibrium constant, times the rate at which the two products would rejoin if every collision of hard spheres 5 Å across did so, and at most kT/h. A barrier to rejoining, a change of spin or the need to line up makes the real rate lower, perhaps by powers of ten. It's the forward rate alone, in the high-pressure limit, so a small molecule at a reactor's pressure can be far slower, and a surface far faster. The rates aren't checked against measurements, and an error of 10 kJ/mol changes one 8-fold at 300 °C. The methods share their entropies, whose error can be tenfold too, and isn't in the spread.", "200 °C": {"log10_of_the_rate_per_s": {"ωB97M-V": -20.5, "PBE0-D3(BJ)": -17.9, "r²SCAN-D4": -17.3, "ωB97M(2)": -21.2, "CCSD(T)": -20.9}, "spread_across_methods_in_powers_of_ten": 3.9, "in_ωB97M-V": {"set_by": "the products' parting", "ΔH_kJ_per_mol": 365, "log10_of_the_prefactor_of_exp(−ΔH/RT)_per_s": 19.9}}, "300 °C": {"log10_of_the_rate_per_s": {"ωB97M-V": -13.4, "PBE0-D3(BJ)": -11.3, "r²SCAN-D4": -10.8, "ωB97M(2)": -14.0, "CCSD(T)": -13.8}, "spread_across_methods_in_powers_of_ten": 3.2, "in_ωB97M-V": {"set_by": "the products' parting", "ΔH_kJ_per_mol": 364, "log10_of_the_prefactor_of_exp(−ΔH/RT)_per_s": 19.8}}, "400 °C": {"log10_of_the_rate_per_s": {"ωB97M-V": -8.5, "PBE0-D3(BJ)": -6.7, "r²SCAN-D4": -6.2, "ωB97M(2)": -9.0, "CCSD(T)": -8.8}, "spread_across_methods_in_powers_of_ten": 2.7, "in_ωB97M-V": {"set_by": "the products' parting", "ΔH_kJ_per_mol": 363, "log10_of_the_prefactor_of_exp(−ΔH/RT)_per_s": 19.7}}}, "species": [{"species": "PCl2(OEt)", "name": "dichloro(ethoxy)phosphine", "formula": "C2H5Cl2OP", "spin": "singlet", "starts_relaxed": {"by the learned potential": 32, "by DFT, until clearly higher": 2}, "in_PBE0-D3(BJ)": {"bonds_to_the_centre": [{"ligand": "Cl", "count": 2, "distances_Å": {"P–Cl": 2.08}, "bond_order": 0.87, "relaxed_force_constant_N_per_m": 213, "ligand's_intrinsic_charge_e": -0.3}, {"ligand": "OEt", "count": 1, "distances_Å": {"P–O": 1.588}, "bond_order": 0.93, "relaxed_force_constant_N_per_m": 493, "ligand's_intrinsic_charge_e": -0.33}], "angles_degrees": {"Cl–P–Cl": [98], "Cl–P–O": [102]}, "centre's_charge_e": {"intrinsic": 0.93, "Bader": 1.88}, "dipole_moment_D": 2.35, "highest_filled_level_eV": -7.92, "orbital_gap_eV": 7.04, "zero_point_energy_kJ_per_mol": 196.5, "entropy_at_298_K_J_per_mol_K": 376, "strongest_harmonic_infrared_bands_[cm⁻¹,km/mol]": [[474, 169], [515, 62], [766, 45], [986, 79], [1084, 310]], "atoms_Å": "P 0.000 0.000 0.000; Cl 1.677 -0.956 -0.774; Cl -0.558 1.060 -1.700; C -2.487 -3.005 -0.522; C -1.437 -2.057 -1.032; O -1.072 -1.171 0.040; H -2.106 -3.596 0.312; H -2.781 -3.688 -1.321; H -3.373 -2.463 -0.189; H -1.807 -1.452 -1.861; H -0.540 -2.585 -1.359"}}, {"species": "PCl2", "name": "phosphorus dichloride", "formula": "Cl2P", "spin": "doublet", "⟨S²⟩_in_ωB97M-V": 0.753, "starts_relaxed": {"by the learned potential": 8, "by DFT, until clearly higher": 3}, "in_PBE0-D3(BJ)": {"bonds_to_the_centre": [{"ligand": "Cl", "count": 2, "distances_Å": {"P–Cl": 2.034}, "bond_order": 1.05, "relaxed_force_constant_N_per_m": 269, "ligand's_intrinsic_charge_e": -0.21}], "angles_degrees": {"Cl–P–Cl": [102]}, "centre's_charge_e": {"intrinsic": 0.42, "Bader": 1.13}, "centre's_intrinsic_spin_population": 0.84, "dipole_moment_D": 0.57, "highest_filled_level_eV": -6.64, "orbital_gap_eV": 3.46, "zero_point_energy_kJ_per_mol": 7.6, "entropy_at_298_K_J_per_mol_K": 287, "strongest_harmonic_infrared_bands_[cm⁻¹,km/mol]": [[207, 1], [524, 145], [534, 38]], "atoms_Å": "P 0.000 0.000 0.000; Cl -0.631 -0.293 1.912; Cl 1.690 -1.129 -0.078"}}, {"species": "OEt", "name": "ethoxyl radical", "formula": "C2H5O", "smiles": "CC[O]", "spin": "doublet", "⟨S²⟩_in_ωB97M-V": 0.754}], "run_times": ["search over shapes, conformers and spins, with the learned potential OrbMol-v2, 3 runs (3 to 11 atoms): 11 to 52 s each on 4 vCPUs (AMD EPYC).", "PBE0-D3(BJ) relaxations and vibrations, in the DFT code, 3 runs (3 to 11 atoms): 29 to 163 s each on 4 vCPUs (AMD EPYC).", "single points in four functionals, with PBE0's charges and bond orders, in the DFT code, 3 runs (3 to 11 atoms): 11 to 88 s each on 4 vCPUs (AMD EPYC).", "CCSD(T) in a triple-zeta basis, and MP2 in a quadruple-zeta one, in the DFT code (11 atoms): 50 s on 16 vCPUs (AMD EPYC).", "CCSD(T) in a triple-zeta basis, and MP2 in a quadruple-zeta one, in the DFT code (3 atoms): 9 s on 4 vCPUs (AMD EPYC).", "CCSD(T) in a triple-zeta basis, and MP2 in a quadruple-zeta one, in the DFT code (8 atoms): 27 s on 8 vCPUs (AMD EPYC).", "PBE0-D3(BJ) single points of the two unrelaxed fragments, in the DFT code (8 atoms): 12 s on 4 vCPUs (AMD EPYC)."]}